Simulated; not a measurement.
{"formula": "Pd2PtAg6", "space_group": "C2/m", "property": "relaxed structure and formation energy", "method": {"name": "r²SCAN", "program": "dft", "known_error": "On alloys and other crystals with few anions or none in our tests, it missed measured formation enthalpies by 0.05 eV per atom and volumes by 1.5% on average. Its competing phases and elements may have used any of our builds. Put on one zero, their energies agreed within 0.13 meV per atom in nine of ten, but about one magnetic run in fifty ended in another state."}, "notes": ["A learned potential took the relaxation's first steps, and DFT finished it. No distortion of lower symmetry was looked for, except any that an order of spins or orbitals brings, so the crystal may be unstable against one.", "The values with spin–orbit coupling rest on a further run, with no atom moved. All the others leave it out.", "The hull is built from a list of measured and predicted phases of these elements, in the same method. Most of those were relaxed by a learned potential and then loosely by DFT, which in a few left the potential's cell as it was.", "In our tests the cohesive energies of 22 transition metals missed by 0.4 eV per atom on average, and a compound carries its elements' errors in proportion.", "The states at the Fermi level are averaged over about 0.1 eV.", "A label such as Ag1 counts that element's sites, in the structure's order.", "The formation energy is relative to fcc Pd (ferromagnetic in r²SCAN, unlike the real metal; the moments lower that metal by about 10 meV per Pd atom), fcc Pt and fcc Ag.", "Our list of phases has no other structure of this formula, so none was compared."], "values": {"formation_energy_eV_per_atom": -0.051, "energy_above_hull_meV_per_atom": 26, "cohesive_energy_eV_per_atom": 3.51, "band_gap_eV": 0.0, "states_at_fermi_level_per_eV_per_atom": 0.25, "unenhanced_sommerfeld_coefficient_mJ_per_K2_per_mol_of_atoms": 0.59, "density_g_per_cm3": 11.86, "volume_Å3_per_atom": 16.41, "magnetic_order": "none", "formation_energy_with_spin_orbit_eV_per_atom": -0.042, "band_gap_with_spin_orbit_eV": 0.0, "states_at_fermi_level_with_spin_orbit_per_eV_per_atom": 0.26, "dimensions_of_bonding": 3, "is_polar": false, "nearest_neighbours_Å": {"Ag–Ag": 2.81, "Pd–Ag": 2.82, "Pt–Ag": 2.85}, "neighbours": {"Pd": "9 Ag at 2.82 to 2.86 Å and 3 Pd (1 at 2.83 and 2 at 2.86 Å) [cuboctahedron]", "Pt": "12 Ag (6 at 2.85, 2 at 2.86 and 4 at 2.87 Å) [cuboctahedron]", "Ag1": "6 Ag at 2.81 to 2.88 Å, 5 Pd (1 at 2.82, 2 at 2.83 and 2 at 2.86 Å) and 1 Pt at 2.86 Å [cuboctahedron]", "Ag2": "3 Pd (1 at 2.82 and 2 at 2.85 Å), 7 Ag (3 at 2.85 and 4 at 2.86 Å) and 2 Pt at 2.87 Å [cuboctahedron]", "Ag3": "1 Pd at 2.85 Å, 8 Ag at 2.85 to 2.88 Å and 3 Pt at 2.85 Å [cuboctahedron]"}, "lowest_mixture_of_other_formulas": [{"formula": "PdAg3", "space_group": "P4/mmm", "share_of_atoms": 0.635, "formation_energy_eV_per_atom": -0.075, "structure_is_by_analogy": true}, {"formula": "PtAg", "space_group": "R-3m", "share_of_atoms": 0.222, "formation_energy_eV_per_atom": -0.082, "structure_is_from": "the Materials Project"}, {"formula": "Pd4Ag5", "space_group": "C2/m", "share_of_atoms": 0.143, "formation_energy_eV_per_atom": -0.076, "structure_is_from": "Alexandria"}], "energy_above_that_mixture_meV_per_atom": 26}, "structure": {"cell": {"a": 8.983, "b": 4.061, "c": 8.527, "beta": 108.31}, "sites": [["Pd", "4i", 0.3344, 0, 0.4454], ["Pt", "2a", 0, 0, 0], ["Ag", "4i", 0.0033, 0, 0.3363], ["Ag", "4i", 0.3317, 0, 0.7751], ["Ag", "4i", 0.3342, 0, 0.1115]], "relaxed_in": "r²SCAN", "before_relaxation": {"source": "a calculated one from the Alexandria database", "space_group": "C2/m", "cell": {"a": 9.073, "b": 4.097, "c": 8.662, "beta": 108.47}, "sites": [["Pd", "4i", 0.3344, 0, 0.4455], ["Pt", "2a", 0, 0, 0], ["Ag", "4i", 0.0033, 0, 0.3361], ["Ag", "4i", 0.3317, 0, 0.7751], ["Ag", "4i", 0.334, 0, 0.1114]]}}, "notes_on_the_results": {"notes": ["No lower state came from starting with parallel spins.", "Its electrons could fill whole bands, but these overlap the next by at least 1.94 eV."]}, "run_times": {"relaxation_and_ground_state": ["The learned potential PET-MAD, first guess at the structure, which DFT may not use (9 atoms): 13 s on 4 vCPUs (AMD EPYC).", "r²SCAN single point, 2 runs (9 atoms): 14 s (72 k-points, spin-polarised) and 14 s (240 k-points, light settings) on 4 vCPUs (AMD EPYC).", "r²SCAN single point, 3 runs (9 atoms): from 10 s (240 k-points, spin-polarised, light settings) to 11 s (576 k-points) on 16 vCPUs (AMD EPYC), summing to 32 s.", "r²SCAN relaxation, 2 runs (9 atoms): 11 s (240 k-points, 5 steps) and 20 s (576 k-points, 4 steps) on 16 vCPUs (AMD EPYC).", "r²SCAN single point with band energies (9 atoms, 300 k-points, bands at 432 k-points): 20 s on 16 vCPUs (AMD EPYC).", "r²SCAN single point with density of states (9 atoms, 144 k-points, 1,152-point k-mesh for the density of states): 14 s on 16 vCPUs (AMD EPYC).", "r²SCAN+SOC single point with density of states (9 atoms, 144 k-points, 1,152-point k-mesh for the density of states): 51 s on 16 vCPUs (AMD EPYC).", "Together these used 42 vCPU-minutes."]}}